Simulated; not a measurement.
{"formula": "Mg2Sn", "space_group": "Fm-3m", "property": "relaxed structure and ground state", "method": {"name": "revPBE+D3", "program": "dft", "in_general": "The crystal is relaxed with density functional theory in a plane-wave PAW code, using revPBE+D3, with spin. That is revPBE, a GGA functional, with the D3(BJ) correction for dispersion forces. DFT starts from a learned potential's guess (PET-MAD or PET-OMat) where that lies near the starting structure, and from the starting structure too where the guess goes far. A few collinear magnetic orders are tried wherever a moment survives, and the relaxation keeps the starting symmetry unless such an order lowers it. All this is at 0 K, for perfectly ordered crystals, without zero-point energy, spin–orbit coupling or a Hubbard U."}, "structure": {"cell": {"a": 6.672}, "sites": [["Mg", "8c", 0.25, 0.25, 0.25], ["Sn", "4a", 0, 0, 0]], "relaxed_in": "revPBE+D3", "starting_structure": "a measured one from the Crystallography Open Database", "before_relaxation": {"space_group": "Fm-3m", "cell": {"a": 6.759}, "sites": [["Mg", "8c", 0.25, 0.25, 0.25], ["Sn", "4a", 0, 0, 0]]}}, "values": {"volume_Å3_per_atom": 24.75, "density_g_per_cm3": 3.74, "formation_energy_eV_per_atom": -0.154, "band_gap_eV": 0.0, "magnetic_order": "none"}, "measured": ["Measured at an unlisted temperature: a = 6.759 Å (Brauer and Tiesler, Zeitschrift für anorganische und allgemeine Chemie 262, 319, 1950; COD 1537878). The relaxed volume is 3.8% smaller."], "notes_on_the_results": {"notes": ["Relaxed Mg₂Sn: space group Fm-3m, 3 atoms in the primitive cell, 24.75 Å³ per atom, 3.74 g/cm³", "Neighbours: Mg has 4 Sn at 2.89 Å and 6 Mg at 3.34 Å. Sn has 8 Mg at 2.89 Å [cube].", "Formation energy: −0.154 eV per atom, from hcp Mg (space group P6_3/mmc) and white Sn (space group I4_1/amd; revPBE+D3 puts this form 96 meV per atom lower than grey Sn).", "Magnetism: no moments survive from a start with parallel spins.", "Band gap (revPBE+D3): none, as the valence and conduction bands overlap, by at least 0.03 eV. The density of states at the Fermi level, averaged over about 0.1 eV, is 0.04 per eV per atom."]}, "run_times": {"this_calculation": ["revPBE+D3 single point, 3 runs (3 atoms): from 1 s (5×5×5 k-mesh, spin-polarised) to 3 s (432 k-points, spin-polarised, light settings) on 4 vCPUs (AMD EPYC), summing to 5 s.", "revPBE+D3 relaxation, 2 runs (3 atoms): 2 s (8×8×8 k-mesh, 4 steps) and 8 s (14×14×14 k-mesh, 3 steps) on 4 vCPUs.", "revPBE+D3 single point with band energies, 3 runs (3 atoms, 9×9×9 k-mesh): from 1 s (bands at 12 k-points) to 4 s (bands at 332 k-points) on 4 vCPUs (AMD EPYC), summing to 7 s.", "s-dftd3, D3 dispersion energies at several volumes (3 atoms): 1 s on 4 vCPUs (AMD EPYC).", "Together these used 92 vCPU-seconds."]}}